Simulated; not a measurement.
{"formula": "Sc4GeAs2S", "space_group": "P2/m", "property": "band gap", "method": {"name": "HSE06, without phonons or spin–orbit coupling", "program": "dft", "known_error": "In our tests HSE06 closed several narrow gaps, of up to 0.3 eV, and an optical one of 0.75 eV. A zero can also be false where the real crystal has a lower symmetry."}, "notes": ["The calculation keeps the crystal's symmetry, so it could miss a gap that needs orbitals or charges to order, or atoms to pair."], "structure": {"cell": {"a": 6.638, "b": 3.829, "c": 6.667, "beta": 109.28}, "sites": [["Sc", "2m", 0.2493, 0, 0.7529], ["Sc", "2n", 0.2485, 0.5, 0.2509], ["Ge", "1a", 0, 0, 0], ["As", "1e", 0.5, 0.5, 0], ["As", "1g", 0.5, 0, 0.5], ["S", "1f", 0, 0.5, 0.5]], "relaxed_in": "r²SCAN", "starting_structure": "a calculated one from the Alexandria database"}, "values": {"band_gap_eV": 0.0}, "ground_state": {"method": "r²SCAN", "program": "dft", "energy_above_hull_meV_per_atom": 20, "band_gap_eV": 0.0, "magnetic_order": "none"}, "run_times": {"this_property": ["HSE06 single point with band energies (8 atoms, 96 k-points, bands at 3 k-points): 21 s on 16 vCPUs (AMD EPYC)."]}}